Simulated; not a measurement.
{"formula": "Ca2Fe2O5", "space_group": "Pnma", "property": "the elastic constants, and the bulk, shear and Young's moduli, in a hybrid", "method": {"name": "small strains in a hybrid, starting from the crystal as relaxed in B3LYP", "program": "dft", "run_in": "B3LYP", "as_run": ["The DFT code strained the relaxed crystal in B3LYP. Its stresses aren't corrected for its coarse k-mesh, since r²SCAN may not hold this insulator's state."], "in_general": "The crystal is strained slightly along each independent direction, in the hybrid that relaxed it and its own magnetic order. Each cell's atoms are relaxed on a coarse k-mesh, and r²SCAN's change of stress on a fine one corrects for that, except in a magnetic or correlated insulator, or where a strain nearly closes r²SCAN's gap. The moduli are Hill's means at 0 K. The DFT code relaxes the crystal and each strained cell's atoms, and gives the stresses. Our own scripts combine them and fit the constants."}, "caution": "Some of these results are doubtful; see the notes after them.", "structure": {"cell": {"a": 5.503, "b": 14.792, "c": 5.612}, "sites": [["Ca", "8d", 0.0339, 0.1095, 0.4796], ["Fe", "4a", 0, 0, 0], ["Fe", "4c", 0.0532, 0.25, 0.9369], ["O", "4c", 0.3958, 0.25, 0.869], ["O", "8d", 0.0309, 0.6415, 0.9221], ["O", "8d", 0.2221, 0.5183, 0.278]], "relaxed_in": "B3LYP", "starting_structure": "a measured one from the Crystallography Open Database"}, "values": {"bulk_modulus_in_GPa": 130, "shear_modulus_in_GPa": 59, "Young's_modulus_in_GPa": 154}, "notes_on_the_results": {"notes": ["The DFT code strained the relaxed crystal in B3LYP. Its stresses aren't corrected for its coarse k-mesh, since r²SCAN may not hold this insulator's state.", "Elastic constants in GPa (atoms relaxed under strains of about 1%, x along a and y in the plane of a and b): C₁₁ = 209, C₁₂ = 91.7, C₁₃ = 87.9, C₂₂ = 195, C₂₃ = 96.5, C₃₃ = 217, C₄₄ = 68.9, C₅₅ = 47.7, C₆₆ = 65.9.", "A polycrystal, by Hill's mean: bulk modulus 130 GPa, shear modulus 58.9 GPa, Young's modulus 154 GPa, Poisson's ratio 0.30."]}, "run_times": {"this_calculation": ["B3LYP relaxation in a fixed cell for the elastic constants, 7 runs (36 atoms, 12 k-points, spin-polarised): from 15 min (3 steps) to 30 min (6 steps) on 16 vCPUs, summing to 2.5 h."]}}